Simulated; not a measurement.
{"formula": "Bi4Po2O9Br2", "space_group": "P4mm", "property": "relaxed structure and formation energy", "method": {"name": "r²SCAN+rVV10", "program": "dft", "known_error": "On layered crystals in our tests, it missed measured formation enthalpies by 0.08 eV per atom and volumes by 1.9% on average."}, "notes": ["A learned potential took the relaxation's first steps, and DFT finished it. No distortion of lower symmetry was looked for, except any that an order of spins or orbitals brings, so the crystal may be unstable against one.", "The values with spin–orbit coupling rest on a further run, with no atom moved. All the others leave it out. In our tests on four compounds of Pb, formation energies lay 0.12 eV per atom below measured enthalpies on average without the coupling, and 0.03 below with it.", "The hull is built from a list of measured and predicted phases of these elements, in the same method. Most of those were relaxed by a learned potential and then loosely by DFT, which in a few left the potential's cell as it was.", "Without spin–orbit coupling, which lowers free atoms of Tl, Pb, Bi and Po, the cohesive energy is too high.", "The density takes Po's mass number as 209.", "A label such as Bi1 counts that element's sites, in the structure's order.", "Our list of phases has no other structure of this formula, so none was compared.", "Nearly all the compounds of Po from which the hull is built are copies of like elements' compounds, so a missing competing phase is likelier than usual.", "Polonium has no stable isotope, so this crystal is radioactive.", "Without spin–orbit coupling, the gap in r²SCAN+rVV10 of a compound of Pb, Bi or Po can be far wider than the real one, as it is in PbTe and Bi₂Te₃.", "With spin–orbit coupling a gap in r²SCAN+rVV10 is usually too narrow, so it needn't be nearer the real one than the gap without."], "structure": {"cell": {"a": 5.612, "c": 9.194}, "sites": [["Bi", "1a", 0, 0, 0], ["Bi", "1b", 0.5, 0.5, 0.0264], ["Bi", "2c", 0.5, 0, 0.7521], ["Po", "1a", 0, 0, 0.5045], ["Po", "1b", 0.5, 0.5, 0.4507], ["O", "1a", 0, 0, 0.7211], ["O", "4d", 0.261, 0.261, 0.9014], ["O", "4d", 0.2689, 0.2689, 0.5618], ["Br", "2c", 0.5, 0, 0.236]], "relaxed_in": "r²SCAN+rVV10", "before_relaxation": {"source": "a guess, made by putting other elements into another crystal's structure, with its cell estimated from like compounds, by learned potentials and a fit to DFT's volumes", "space_group": "P4mm", "cell": {"a": 5.623, "c": 9.385}, "sites": [["Bi", "1a", 0, 0, 0], ["Bi", "1b", 0.5, 0.5, 0.0229], ["Bi", "2c", 0.5, 0, 0.7532], ["Po", "1a", 0, 0, 0.5037], ["Po", "1b", 0.5, 0.5, 0.4545], ["O", "1a", 0, 0, 0.7162], ["O", "4d", 0.2596, 0.2596, 0.899], ["O", "4d", 0.2688, 0.2688, 0.564], ["Br", "2c", 0.5, 0, 0.2313]]}}, "values": {"formation_energy_eV_per_atom": -1.252, "energy_above_hull_meV_per_atom": 27, "cohesive_energy_eV_per_atom": 3.82, "band_gap_eV": 2.14, "gap_is_direct": false, "least_direct_gap_eV": 2.34, "density_g_per_cm3": 8.93, "volume_Å3_per_atom": 17.03, "magnetic_order": "none", "formation_energy_with_spin_orbit_eV_per_atom": -1.069, "band_gap_with_spin_orbit_eV": 1.94, "least_direct_gap_with_spin_orbit_eV": 2.14, "dimensions_of_bonding": 3, "is_polar": true, "nearest_neighbours_Å": {"Po–O": 1.99, "Bi–O": 2.22, "Bi–Br": 3.4}, "neighbours": {"Bi1": "5 O (4 at 2.26 and 1 at 2.56 Å) and 4 Br at 3.55 Å", "Bi2": "4 O at 2.22 Å and 4 Br at 3.40 Å", "Bi3": "10 O (4 at 2.41, 4 at 2.65 and 2 at 2.82 Å)", "Po1": "5 O (1 at 1.99 and 4 at 2.20 Å)", "Po2": "4 O at 2.10 Å and 4 Br at 3.43 Å", "O1": "1 Po at 1.99 Å and 5 Bi (1 at 2.56 and 4 at 2.82 Å)", "O2": "4 Bi (1 at 2.22, 1 at 2.26 and 2 at 2.41 Å)", "O3": "2 Po at 2.10 and 2.20 Å (137° apart) and 2 Bi at 2.65 Å", "Br": "4 Bi (2 at 3.40 and 2 at 3.55 Å) and 2 Po at 3.43 Å"}, "shortest_distances_of_other_pairs_Å": {"Bi–Po": 3.61, "Bi–Bi": 3.62, "Po–Po": 4.0}, "lowest_mixture_of_other_formulas": [{"formula": "Bi4O5Br2", "space_group": "P2_1", "share_of_atoms": 0.647, "formation_energy_eV_per_atom": -1.345, "structure_is_from": "the Materials Project"}, {"formula": "PoO2", "space_group": "Pbca", "share_of_atoms": 0.353, "formation_energy_eV_per_atom": -1.159, "structure_is_by_analogy": true}], "energy_above_that_mixture_meV_per_atom": 27}, "notes_on_the_results": {"notes": ["Through its 5 O and 4 Br, Bi1 shares faces with 8 Bi, edges with 4 Po, and corners with 4 Bi and 1 Po. Through its 4 O and 4 Br, Bi2 shares faces with 4 Bi and 1 Po, edges with 4 Bi, and corners with 4 Bi and 4 Po. Through its 10 O, Bi3 shares faces with 6 Bi and 2 Po, edges with 2 Bi and 2 Po, and corners with 2 Bi. Through its 5 O, Po1 shares faces with 4 Bi, and corners with 1 Bi and 4 Po (Po–O–Po 137°). Through its 4 O and 4 Br, Po2 shares a face with 1 Bi, edges with 8 Bi, and corners with 4 Bi and 8 Po.", "The formation energy is relative to rhombohedral Bi, simple cubic Po, O₂ molecules and solid Br₂.", "The PoO₂ in the mixture lies 55 meV per atom below a measured form, which is in space group Fm-3m (COD 1534201).", "The relaxed crystal is itself among the listed phases, one built by analogy with a form of Bi₄Te₂Br₂O₉.", "No moments survive from a start with parallel spins.", "The band gap is indirect, from a point near k = (0.32, 0.32, 0.02) to Γ. The least direct gap lies at Γ. Here k is in the reciprocal axes of the conventional cell."]}, "run_times": {"relaxation_and_ground_state": ["The learned potential PET-MAD, first guess at the structure, which DFT may not use (17 atoms): 11 s on 4 vCPUs (AMD EPYC).", "r²SCAN+rVV10 single point, 2 runs (17 atoms, 36 k-points): 33 s and 2.0 min (spin-polarised) on 4 vCPUs (Intel Xeon).", "r²SCAN+rVV10 relaxation (17 atoms, 36 k-points, 14 steps): 6.5 min on 4 vCPUs (Intel Xeon).", "r²SCAN+rVV10 relaxation (17 atoms, 128 k-points, 2 steps): 34 s on 16 vCPUs (Intel Xeon).", "r²SCAN+rVV10 single point with band energies, 2 runs (17 atoms, 36 k-points): 30 s (bands at 34 k-points) and 31 s (bands at 43 k-points) on 16 vCPUs (Intel Xeon).", "r²SCAN+rVV10 single point with band energies, 2 runs (17 atoms, 36 k-points, bands at 15 k-points): 51 to 53 s each on 4 vCPUs (Intel Xeon).", "r²SCAN+rVV10+SOC single point with band energies, 2 runs (17 atoms, 36 k-points): 56 s (bands at 11 k-points) and 5.7 min (with a search for the band edges over many further k-points) on 16 vCPUs (Intel Xeon).", "Together these used 2.9 vCPU-hours."]}}